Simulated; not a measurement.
{"formula": "Ca3Mg2Cu4", "space_group": "C2/m", "property": "optical response and colour of a metal", "method": {"name": "r²SCAN", "program": "dft", "known_error": "In our tests on 21 metals, its reflectance near 633 nm missed the measured one by 4 percentage points in the median, but by 19 to 28 in copper, TiN and AuAl₂, and in an earlier test by 38 in VN."}, "notes": ["The spectrum is that of independent particles, without local fields or spin–orbit coupling. The free electrons' damping isn't calculated, but taken as 0.1 eV. The transitions between bands are smeared by 0.1 eV, and their lifetimes, which would smooth peaks and dips, are left out.", "A reflectance is a flat surface's at normal incidence, and the colour is that of its mirror reflection in daylight. They and ε are means over polarisations. The film is free-standing and has that mean ε, and the sunlight is AM1.5G. The sphere is far smaller than the wavelength, and a value for a range is a mean over photon energy.", "r²SCAN puts the filled d bands of Cu too high, so any transitions from them begin too low, in a true metal by some tenths of an eV.", "The lowest plasmon is taken as the first energy at which ε₁ rises through zero with an ε₂ under 2, or under 5 if that zero is sharp. The strongest peak of energy loss can lie far higher. Over 8 eV ε₁ often grazes zero, so the plasmon can be many eV wide, and another zero could have counted. Its energy hasn't been tested against measurement."], "values": {"unscreened_plasma_energy_of_free_electrons_eV": 4.94, "least_unscreened_plasma_energy_over_polarisations_eV": 3.69, "polarisation_of_plasmon_and_onset": "in the direction in which the crystal conducts best", "lowest_plasmon_eV": 10.59, "interband_onset_eV": null, "reflectance_percent": {"450 nm": 65, "550 nm": 75, "633 nm": 76, "650 nm": 76}, "permittivity_at_633_nm": {"ε1": -12, "ε2": 7.4}, "interband_ε2": {"0.5 eV": 104, "0.75 eV": 48, "1 eV": 24, "1.25 eV": 15, "1.5 eV": 11, "2 eV": 6.9, "3 eV": 3.7, "5 eV": 3.4}, "plasmonic_quality_−ε1/ε2_at_633_nm": 1.7, "colour_CIELAB": {"L*": 89, "a*": -3, "b*": 7, "C*": 8}, "sunlight_absorbed_by_an_opaque_piece_percent": 23, "daylight_through_a_10_nm_film_percent": 46, "width_of_hyperbolic_range_eV": 0.0, "absorption_of_a_small_sphere_in_water_um2_per_um3": {"400 to 700 nm": 37, "700 to 1350 nm": 3.8}, "mean_interband_ε2_from_800_to_2500_nm": 34}, "structure": {"cell": {"a": 10.59, "b": 4.287, "c": 8.778, "beta": 97.54}, "sites": [["Ca", "2a", 0, 0, 0], ["Ca", "4i", 0.3723, 0, 0.6199], ["Mg", "4i", 0.3233, 0, 0.2223], ["Cu", "4i", 0.0776, 0, 0.6196], ["Cu", "4i", 0.2646, 0, 0.9268]], "relaxed_in": "r²SCAN", "starting_structure": "a calculated one from the Alexandria database"}, "ground_state": {"method": "r²SCAN", "program": "dft", "energy_above_hull_meV_per_atom": 39, "magnetic_order": "none"}, "notes_on_the_results": {"notes": ["The free electrons' plasma energy is 4.94 eV (5.7 along b, 5.2 at 22° from c and 3.7 at 14° from a). The plasmon is given for light polarised in the direction in which the crystal conducts best. With the transitions between bands, the lowest plasmon lies at 10.59 eV, where that polarisation's ε₁ rises through zero and ε₂, with the free electrons' part, is 0.63.", "For light polarised in the direction in which the crystal conducts best, the ε₂ of the transitions between bands is already over 1 at 0.3 eV, the lowest energy that is looked at, so no onset is given. A clear window, in which it stays under 1 just above the plasmon, is looked for only where the plasmon lies under 5 eV.", "At 633 nm, by axis, ε is −16 + 6.8i at 32° from c, −15 + 4.9i along b and −5.8 + 10i at 24° from a. Depending on the polarisation, the reflectance runs from 58 to 86%, a contrast of 28 points.", "The absorption of a small sphere of it in water has no strong, clear peak between 0.5 and 5 eV, but rises to 105 μm² per μm³ by 5 eV. The sphere's plasmon needs ε₁ near −3.5 and a small ε₂.", "From 3.60 eV to 3.92 eV, ε₁ is negative for one polarisation and positive for another. But to count as hyperbolic it has to be larger in size than ε₂ in both, and no such range is 0.05 eV wide. Within that stretch it comes nearest at 3.76 eV, where ε is −2.3 + 3.2i along b and 0.54 + 5.6i at 29° from a."]}, "run_times": {"this_property": ["r²SCAN single point with independent-particle optics (9 atoms, 300 k-points, 137 bands, k·p interpolation between the k-points): 2.2 min on 4 vCPUs (AMD EPYC)."]}}